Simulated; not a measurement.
{"formula": "MgAu12Al6", "space_group": "R-3", "property": "plasma frequency and Fermi velocity", "method": {"name": "r²SCAN", "program": "The DFT code and BoltzTraP2 26.3.1", "known_error": "In our tests on 28 metals, its plasma frequencies missed the measured ones by 13% in the median and were mostly too high, most of all in the magnets Fe and FeSn, at 1.7 and 2.6 times the measured."}, "notes": ["BoltzTraP2 interpolated the bands from 2410 irreducible k-points. The sums over the Fermi surface are at 300 K, without spin–orbit coupling. The plasma frequency is Drude's, unscreened. All electrons are taken to have one mean free path λ, which isn't calculated. Correlations that make electrons heavier are left out."], "values": {"plasma_frequency_eV": 4.64, "rms_fermi_velocity_1e5_m_per_s": 7.28, "resistivity_times_mean_free_path_1e-16_ohm_m2": 17.8, "lowest_plasma_frequency_eV": 4.4, "highest_plasma_frequency_eV": 5.09, "resistivity_times_mean_free_path_along_best_axis_1e-16_ohm_m2": 15.3, "resistivity_times_mean_free_path_along_worst_axis_1e-16_ohm_m2": 19.4}, "structure": {"cell": {"a": 11.925, "c": 8.085}, "sites": [["Mg", "3a", 0, 0, 0], ["Au", "18f", 0.0168, 0.1467, 0.3504], ["Au", "18f", 0.062, 0.5015, 0.6848], ["Al", "18f", 0.0194, 0.7477, 0.2724]], "relaxed_in": "r²SCAN", "starting_structure": "a calculated one from the Alexandria database"}, "ground_state": {"method": "r²SCAN", "program": "dft", "energy_above_hull_meV_per_atom": 69, "magnetic_order": "none"}, "notes_on_the_results": {"notes": ["The plasma frequency is 4.40 eV in the ab plane and 5.09 along c, with a root mean square of 4.64. On their own k-mesh, these sums have 0.27 states per eV and atom at the Fermi level.", "The resistivity times λ is 19.4 × 10⁻¹⁶ Ω m² in the ab plane and 15.3 along c, with a harmonic mean of 17.8."]}, "run_times": {"this_property": ["r²SCAN single point with band energies, 12 runs (19 atoms, 162 k-points): from 13 s (bands at 125 k-points) to 2.5 min (bands at 320 k-points) on 16 vCPUs, summing to 14 min.", "BoltzTraP2, band interpolation and Boltzmann transport, 5 runs (19 atoms, 6 bands): from 5 s (44 irreducible k-points) to 35 s (2,410 irreducible k-points) on 4 vCPUs (AMD EPYC), summing to 64 s.", "Together these used 3.7 vCPU-hours."]}}